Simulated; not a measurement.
{"formula": "NbOICl2", "space_group": "C2", "property": "band gap", "method": {"name": "HSE06, without phonons or spin–orbit coupling, but for the values that name the coupling", "program": "dft", "known_error": "In our tests on 25 oxides of early transition metals to which it gave 2 to 4 eV, HSE06 missed the measured gap, mostly an edge of absorption, by 0.4 eV on average, and was usually too wide."}, "notes": ["HSE06's band edges were sought on its k-mesh, at points where the ground state's bands lie at or near their edges, and where its own levels pointed to a narrower gap. So a place that symmetry doesn't fix is usually taken from those bands, and is only rough.", "The change that spin–orbit coupling makes to the gap is from HSE06 made self-consistent with it.", "Coordinates of k are in the reciprocal axes of the conventional cell."], "structure": {"cell": {"a": 13.815, "b": 3.873, "c": 11.605, "beta": 123.04}, "sites": [["Nb", "4c", 0.1283, 0, 0.1934], ["O", "4c", 0.1196, 0.5365, 0.1771], ["I", "4c", 0.1464, 0.5426, 0.6969], ["Cl", "4c", 0.0922, 0.0491, 0.9538], ["Cl", "4c", 0.1211, 0.0434, 0.3855]], "relaxed_in": "r²SCAN+rVV10", "starting_structure": "a calculated one from the Open Quantum Materials Database"}, "values": {"band_gap_eV": 2.12, "gap_type": "indirect, but nearly direct", "valence_top_at": "Γ", "conduction_bottom_at": "near k = (0.33, 0, −0.1)", "least_direct_gap_eV": 2.14, "least_direct_gap_at": "Γ", "band_gap_with_spin_orbit_eV": 2.04, "least_direct_gap_with_spin_orbit_eV": 2.05}, "ground_state": {"method": "r²SCAN+rVV10", "program": "dft", "energy_above_hull_meV_per_atom": 3, "band_gap_eV": 1.55, "band_gap_with_spin_orbit_eV": 1.47, "magnetic_order": "none"}, "notes_on_the_results": {"notes": ["At their nearest, the two edges' k-points lie 0.15 Å⁻¹ apart."]}, "run_times": {"this_property": ["HSE06 single point with band energies, 2 runs (10 atoms): 9 s (24 k-points, bands at 1 k-point) and 21 s (36 k-points, bands at 5 k-points) on 16 vCPUs (Intel Xeon).", "HSE06+SOC single point with band energies (10 atoms, 24 k-points, bands at 1 k-point): 1.8 min on 16 vCPUs (Intel Xeon).", "Together these used 37 vCPU-minutes."]}}